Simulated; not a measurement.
{"formula": "Ba5OS4", "space_group": "I4", "property": "second-order optical susceptibility", "method": {"name": "r²SCAN perturbation theory to third order, for the electrons at low frequency with the ions held, on the structure from r²SCAN+rVV10", "program": "The DFT code, with our own scripts for the figures over directions", "known_error": "In our tests on 17 crystals with gaps over 1.5 eV in r²SCAN, a main entry was typically 15% from the one measured with infrared light and at worst 3 times it, in NaNO₂, and small entries were far rougher."}, "notes": ["The response has local fields but no excitons, and keeps r²SCAN's own gap, which is about 2.6 eV on its k-mesh, though a mesh can miss the band edges.", "d is half of χ⁽²⁾, in Voigt's notation with x, y and z along a, b and c. Symmetry, and Kleinman's at low frequency, gives the entries that aren't listed, and all change sign in the inverted crystal.", "A powder's d is Kurtz and Perry's root mean square over orientations, which ignores phase matching. The largest d is a size, without its sign.", "Miller's ratio is the powder's d over the cube of the mean linear susceptibility.", "The remaining notes are on the crystal's structure and ground state.", "The gap in r²SCAN+rVV10 is typically 20 to 30% too narrow, by our tests."], "values": {"powder_d_pm_per_V": 2.5, "largest_d_with_pump_and_harmonic_polarised_alike_pm_per_V": 6.13, "light_polarised_for_that_d": "along c", "d_pm_per_V": {"d33": 6.13, "d31": -0.52}, "refractive_indices_for_light_polarised": {"across c": 2.088, "along c": 2.094}, "miller_ratio_pm_per_V": 0.065}, "structure": {"cell": {"a": 9.801, "c": 6.342}, "sites": [["Ba", "2a", 0, 0, 0], ["Ba", "8c", 0.0901, 0.2789, 0.4544], ["O", "2a", 0, 0, 0.4013], ["S", "8c", 0.0945, 0.3002, 0.9507]], "relaxed_in": "r²SCAN+rVV10", "starting_structure": "a calculated one from the Alexandria database"}, "ground_state": {"method": "r²SCAN+rVV10", "program": "dft", "energy_above_hull_meV_per_atom": 62, "magnetic_order": "none"}, "run_times": {"this_property": ["r²SCAN DFPT Raman tensors and χ⁽²⁾ with their ground state (10 atoms, 4×4×4 k-mesh, further k-points of its own for the field's response): 1.9 min on 16 vCPUs (Intel Xeon)."]}}